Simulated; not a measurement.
{"material": "amorphous SiO₂/largely crystalline HfO₂ with an oxide layer of 75% Ce and 25% Gd", "family": "dipole layers between amorphous silica and largely crystalline hafnia", "design": {"dopant": "Ce", "codopant": "Gd", "share": 25}, "added_cations_1e14_per_cm2": {"Ce": 5.44, "Gd": 1.81}, "method": "Learned potentials made this structure. NEP89 quenched the two films, and PET-MAD relaxed them, and then, with every mass set to 25 u, melted the middle of the stack at 5000 K, held it at 3200 K for 4.5 ps, cooled it to 1400 K in 9 ps and then to 100 K, and relaxed it. r²SCAN in VASP at 420 eV (PAW, Γ point, dipole correction) then relaxed it for up to 12 steps, towards 0.12 eV/Å. Atoms tagged 0 stayed where the potentials put them, and those tagged 2 moved as one body. A threshold shift is the vacuum step of a blank, which is the same stack with a layer of HfO₂, less this stack's. The learned potential is poor for open 4f shells, so it melted Y in place of Gd, and only the DFT relaxation tells the two apart. There Gd is trivalent, with its 4f electrons held in the core, so their levels are left out of the gap. Our DFT code has no PAW file of Eu, Gd or Yb with 4f in the core, so VASP calculated these cells. The undoped ones are our DFT code's.", "check_against_measurements": "This method missed its check: for six elements, differences between mean shifts were 0.32 V off, where 0.25 was allowed and predicting no change gives 0.44. That supports a large change's direction, and not its size. The other quantities are unchecked. No measured shift was compared for Ce. Measured with Gd alone, in other stacks: about −0.35 V from a cap of unknown dose, though +0.11 V without the gate's silicon overlayer (Caraveo-Frescas et al., Applied Physics Letters, 2012).", "limits": "There is no silicon channel, gate metal or fixed charge, and the layer was put at the interface by hand. The potentials have no explicit long-range electrostatics. PET-MAD's energies favour large dipoles more than r²SCAN's do, so it probably exaggerates differences between layers. The slab's free faces can set its gap. The melt's height is fixed by an assumed volume for each oxide, which the added thickness mostly repeats.", "note": "This is one small glass. Its step scatters from glass to glass by 0.6 to 1.2 V, depending on the layer, so only the mean of many is a prediction. A state's shares are of its weight inside VASP's PAW spheres, and another division would give other shares.", "zero_of_the_shifts": "The blank only adds HfO₂ to HfO₂, which should shift nothing, yet its vacuum step lies 0.26 ± 0.05 V from that of the stack with no layer, for an unknown cause. So the zero of these shifts is unsure by about that much, and those from the blank were mostly more negative than the measured ones.", "threshold_shift_of_all_cells_V": {"mean": -0.508, "standard_error": 0.065, "cells": 121, "mean_from_the_stack_with_no_layer": -0.233}, "r2SCAN": {"vacuum_step_hafnia_less_silica_eV": -0.879, "slab_gap_eV": 1.307, "highest_filled_state_shares": {"O": 0.89, "Si": 0.0, "Hf": 0.03, "Ce": 0.04, "Gd": 0.04}, "lowest_empty_state_shares": {"O": 0.01, "Si": 0.0, "Hf": 0.0, "Ce": 0.98, "Gd": 0.0}, "threshold_shift_V": -0.416, "largest_force_left_eV_per_angstrom": 0.143, "dopants": {"Ce": {"effective_coordination_number": 5.2, "oxygen_bond_angstrom": 2.256, "share_of_its_oxygens_on_Si": 0.42, "share_of_its_oxygens_on_Hf": 0.62}, "Gd": {"effective_coordination_number": 4.87, "oxygen_bond_angstrom": 2.238, "share_of_its_oxygens_on_Si": 0.73, "share_of_its_oxygens_on_Hf": 0.18}}, "Si_O_Si_bridges": 40, "oxygens_on_one_Si": 16, "O_O_bonds": 0}, "structure_from_the_learned_potentials": {"cell_angstrom": [10.5, 10.5, 29.0], "elements": "O O Si O O O O Si O O O Si O O O Si O Si Si O O O O O O O Si O Si Si O O O Si O O Si O Si O Si O O O O Si O O Si O Si O O O O Si O O Si O O Si Si O O Si Si O Si Si O O O O Hf O O O O O O O O O Hf Hf O Hf Hf O O Hf O Hf O O O Hf O Hf Hf O O O O O O Hf Hf O O O Hf Hf O O Hf O Hf O O Hf O O O Hf O O O O Hf Hf O Hf O O O Hf O O O O Hf Hf Ce O O O Gd O Ce O O O Ce O O Ce O O Ce Gd Ce O O O O", "tags": "10001001100001100100101100100110101011111001100111110011100001001111001122121112221222121112211211212121222122111212121122221221111222112111212111111111111111111111111", "positions_angstrom": [[3.867, 9.339, 10.105], [10.329, 9.98, 5.243], [3.38, 1.358, 5.946], [6.757, 5.049, 8.14], [0.697, 9.449, 9.843], [6.169, 8.656, 5.443], [4.841, 9.188, 7.626], [1.244, 9.652, 11.388], [4.324, 9.698, 18.271], [3.032, 5.545, 5.018], [8.821, 7.913, 5.319], [7.364, 7.682, 5.987], [7.902, 3.769, 6.171], [7.523, 3.554, 12.564], [8.565, 7.917, 16.067], [0.332, 0.782, 6.062], [10.494, 8.426, 7.352], [4.241, 2.061, 8.935], [10.331, 9.633, 8.441], [9.469, 2.91, 8.168], [6.862, 2.986, 9.957], [4.723, 3.605, 8.768], [2.264, 3.833, 16.304], [6.376, 9.087, 9.705], [10.488, 4.592, 6.463], [1.016, 7.548, 5.053], [10.356, 3.272, 9.451], [3.54, 8.05, 5.681], [9.413, 3.357, 6.607], [4.256, 6.445, 14.772], [9.267, 3.355, 10.712], [0.295, 0.471, 7.665], [8.482, 5.955, 12.218], [10.304, 8.426, 5.721], [0.844, 2.144, 9.994], [1.853, 0.997, 5.626], [9.929, 0.327, 13.67], [3.161, 5.468, 14.061], [2.04, 2.031, 11.108], [7.075, 1.576, 14.447], [7.77, 2.681, 11.236], [9.912, 2.078, 5.739], [6.963, 6.157, 5.683], [6.19, 5.403, 10.586], [0.758, 4.572, 8.953], [3.625, 4.202, 5.784], [1.872, 6.428, 7.184], [10.289, 7.242, 13.848], [7.697, 8.441, 9.055], [2.105, 8.474, 12.106], [6.082, 4.291, 9.394], [0.015, 9.947, 12.444], [3.558, 1.579, 7.553], [3.666, 2.724, 5.095], [5.333, 0.883, 9.138], [5.015, 9.78, 9.121], [2.118, 0.501, 11.579], [4.324, 0.111, 5.479], [2.386, 6.914, 5.7], [5.187, 4.408, 6.152], [7.48, 7.823, 7.586], [1.6, 0.401, 15.895], [4.714, 9.126, 6.024], [2.556, 3.998, 7.008], [6.47, 7.46, 12.23], [7.28, 6.48, 11.242], [7.15, 0.533, 13.195], [3.381, 2.237, 10.265], [6.7, 4.818, 6.529], [1.29, 4.928, 7.42], [8.089, 7.223, 10.032], [8.792, 9.629, 8.925], [6.354, 5.707, 23.917], [1.104, 8.461, 22.157], [4.572, 5.92, 19.715], [1.095, 5.733, 21.966], [9.899, 9.608, 20.367], [0.57, 6.896, 16.602], [8.417, 10.099, 13.81], [4.608, 8.463, 22.145], [4.606, 0.488, 21.96], [6.354, 0.457, 23.913], [4.646, 4.6, 18.179], [2.851, 5.708, 23.911], [9.856, 9.581, 22.454], [8.102, 1.744, 23.55], [7.034, 10.337, 17.736], [8.103, 6.993, 23.547], [1.077, 0.133, 19.483], [2.908, 4.57, 20.301], [4.023, 7.817, 13.897], [4.604, 1.746, 23.544], [4.602, 3.211, 22.155], [4.306, 0.484, 19.862], [6.313, 4.577, 20.284], [9.854, 8.146, 23.982], [5.824, 10.23, 12.957], [8.363, 0.209, 19.63], [6.352, 8.148, 23.969], [6.162, 8.64, 18.65], [4.603, 6.998, 23.539], [7.779, 2.102, 19.056], [6.351, 2.898, 23.978], [10.087, 6.835, 19.26], [1.1, 3.208, 22.154], [9.851, 5.704, 23.917], [8.11, 8.458, 22.157], [9.877, 8.239, 17.724], [9.849, 4.328, 22.447], [9.85, 2.896, 23.975], [4.943, 2.045, 18.777], [9.761, 4.632, 20.421], [8.108, 6.178, 19.872], [2.85, 4.329, 22.447], [8.101, 4.8, 18.396], [2.857, 8.147, 23.968], [3.034, 8.198, 17.6], [9.857, 0.455, 23.926], [2.667, 3.371, 14.234], [0.853, 4.278, 18.488], [2.851, 2.897, 23.974], [2.857, 9.58, 22.443], [8.109, 0.482, 21.969], [4.605, 5.733, 21.962], [0.772, 4.52, 14.328], [1.102, 1.744, 23.546], [2.858, 0.456, 23.911], [10.115, 1.582, 19.836], [6.329, 9.979, 20.241], [9.519, 10.32, 17.932], [6.326, 3.497, 18.472], [6.354, 4.329, 22.449], [8.1, 3.204, 22.154], [1.1, 6.995, 23.546], [4.539, 3.129, 14.099], [7.692, 1.149, 11.733], [8.101, 5.732, 21.965], [1.167, 5.733, 19.891], [4.884, 7.249, 18.08], [2.772, 9.73, 20.376], [1.099, 0.486, 21.965], [0.088, 0.023, 15.175], [6.36, 9.58, 22.444], [9.533, 3.228, 18.951], [1.698, 7.667, 14.254], [5.801, 5.984, 14.895], [2.238, 1.484, 14.909], [6.791, 2.955, 16.613], [6.445, 3.77, 14.571], [9.825, 1.929, 13.503], [8.068, 7.217, 14.255], [3.34, 6.922, 16.076], [2.306, 9.403, 15.893], [2.58, 1.627, 19.736], [9.719, 4.161, 12.996], [8.082, 8.022, 18.747], [9.622, 2.825, 16.958], [8.116, 1.155, 16.447], [8.67, 4.974, 14.802], [2.687, 6.884, 19.235], [0.074, 4.848, 16.308], [4.638, 8.757, 12.047], [2.879, 3.071, 18.142], [1.839, 3.083, 12.306], [1.229, 8.933, 18.316], [1.592, 0.98, 17.442], [6.258, 7.123, 20.134]]}, "structure_after_r2SCAN": {"cell_angstrom": [10.5, 10.5, 29.0], "elements": "O O Si O O O O Si O O O Si O O O Si O Si Si O O O O O O O Si O Si Si O O O Si O O Si O Si O Si O O O O Si O O Si O Si O O O O Si O O Si O O Si Si O O Si Si O Si Si O O O O Hf O O O O O O O O O Hf Hf O Hf Hf O O Hf O Hf O O O Hf O Hf Hf O O O O O O Hf Hf O O O Hf Hf O O Hf O Hf O O Hf O O O Hf O O O O Hf Hf O Hf O O O Hf O O O O Hf Hf Ce O O O Gd O Ce O O O Ce O O Ce O O Ce Gd Ce O O O O", "tags": "10001001100001100100101100100110101011111001100111110011100001001111001122121112221222121112211211212121222122111212121122221221111222112111212111111111111111111111111", "positions_angstrom": [[3.837, 9.423, 10.058], [10.329, 9.98, 5.243], [3.38, 1.358, 5.946], [6.757, 5.049, 8.14], [0.675, 9.416, 9.839], [6.169, 8.656, 5.443], [4.841, 9.188, 7.626], [1.281, 9.573, 11.353], [4.024, 9.535, 18.152], [3.032, 5.545, 5.018], [8.821, 7.913, 5.319], [7.364, 7.682, 5.987], [7.902, 3.769, 6.171], [7.472, 3.467, 12.471], [8.443, 8.086, 15.921], [0.332, 0.782, 6.062], [10.494, 8.426, 7.352], [4.271, 2.047, 8.921], [10.331, 9.633, 8.441], [9.469, 2.91, 8.168], [6.883, 2.982, 9.874], [4.723, 3.605, 8.768], [2.045, 3.743, 16.224], [6.345, 9.04, 9.713], [10.488, 4.592, 6.463], [1.016, 7.548, 5.053], [10.388, 3.243, 9.426], [3.54, 8.05, 5.681], [9.413, 3.357, 6.607], [4.136, 6.367, 14.746], [9.28, 3.262, 10.674], [0.295, 0.471, 7.665], [8.511, 5.834, 12.115], [10.304, 8.426, 5.721], [0.895, 2.116, 9.928], [1.853, 0.997, 5.626], [9.849, 0.223, 13.574], [3.124, 5.349, 13.984], [2.06, 1.975, 11.07], [7.06, 1.466, 14.304], [7.765, 2.608, 11.142], [9.912, 2.078, 5.739], [6.963, 6.157, 5.683], [6.17, 5.398, 10.57], [0.765, 4.568, 8.955], [3.625, 4.202, 5.784], [1.872, 6.428, 7.184], [10.204, 7.135, 13.836], [7.692, 8.441, 9.049], [2.154, 8.344, 11.962], [6.078, 4.286, 9.373], [0.148, 9.731, 12.561], [3.558, 1.579, 7.553], [3.666, 2.724, 5.095], [5.4, 0.893, 9.078], [5.025, 9.805, 9.098], [2.079, 0.454, 11.57], [4.324, 0.111, 5.479], [2.386, 6.914, 5.7], [5.187, 4.408, 6.152], [7.48, 7.823, 7.586], [1.356, 0.338, 15.847], [4.714, 9.126, 6.024], [2.556, 3.998, 7.008], [6.539, 7.385, 12.254], [7.308, 6.428, 11.2], [7.094, 0.443, 13.032], [3.435, 2.156, 10.275], [6.7, 4.818, 6.529], [1.29, 4.928, 7.42], [8.099, 7.219, 10.017], [8.781, 9.636, 8.92], [6.013, 5.53, 23.771], [0.763, 8.284, 22.011], [4.256, 5.76, 19.61], [0.755, 5.556, 21.82], [9.543, 9.456, 20.22], [0.293, 6.762, 16.668], [8.352, 9.972, 13.554], [4.267, 8.286, 21.999], [4.266, 0.311, 21.814], [6.014, 0.28, 23.767], [4.341, 4.437, 18.077], [2.511, 5.532, 23.765], [9.516, 9.404, 22.308], [7.762, 1.567, 23.404], [6.769, 10.176, 17.721], [7.762, 6.816, 23.401], [0.754, 0.016, 19.426], [2.572, 4.41, 20.158], [3.97, 7.737, 13.845], [4.263, 1.569, 23.398], [4.262, 3.035, 22.009], [4.001, 0.306, 19.743], [5.984, 4.412, 20.15], [9.513, 7.969, 23.836], [5.738, 10.173, 12.841], [8.016, 0.128, 19.568], [6.011, 7.971, 23.823], [5.864, 8.454, 18.561], [4.263, 6.821, 23.393], [7.478, 1.981, 18.95], [6.011, 2.721, 23.832], [9.751, 6.74, 19.268], [0.759, 3.032, 22.008], [9.51, 5.527, 23.771], [7.769, 8.281, 22.011], [9.581, 8.128, 17.7], [9.508, 4.151, 22.301], [9.51, 2.719, 23.829], [4.646, 1.889, 18.708], [9.434, 4.471, 20.284], [7.774, 5.993, 19.737], [2.51, 4.152, 22.301], [7.779, 4.62, 18.278], [2.516, 7.97, 23.822], [2.716, 8.066, 17.555], [9.516, 0.278, 23.78], [2.563, 3.278, 14.195], [0.54, 4.144, 18.376], [2.51, 2.72, 23.828], [2.516, 9.403, 22.297], [7.769, 0.305, 21.823], [4.264, 5.556, 21.816], [0.711, 4.481, 14.204], [0.761, 1.567, 23.4], [2.518, 0.279, 23.765], [9.798, 1.463, 19.724], [6.012, 9.804, 20.136], [9.213, 10.208, 17.864], [6.016, 3.332, 18.354], [6.013, 4.152, 22.303], [7.76, 3.028, 22.008], [0.76, 6.818, 23.4], [4.42, 2.975, 14.069], [7.613, 1.066, 11.576], [7.76, 5.555, 21.819], [0.823, 5.606, 19.778], [4.539, 7.092, 18.014], [2.458, 9.562, 20.24], [0.758, 0.309, 21.819], [-0.179, 0.06, 15.157], [6.02, 9.404, 22.298], [9.221, 3.097, 18.816], [1.647, 7.663, 14.103], [5.681, 5.919, 14.924], [2.057, 1.399, 14.868], [6.518, 2.74, 16.519], [6.335, 3.665, 14.5], [9.784, 1.795, 13.236], [8.032, 7.126, 14.194], [3.094, 6.874, 15.959], [2.008, 9.31, 15.807], [2.296, 1.466, 19.686], [9.668, 4.049, 12.92], [7.702, 7.672, 18.443], [9.348, 2.693, 16.838], [7.901, 0.96, 16.385], [8.586, 4.899, 14.735], [2.354, 6.72, 19.127], [-0.044, 4.721, 16.21], [4.638, 8.621, 11.936], [2.591, 2.939, 18.139], [1.833, 3.034, 12.258], [0.922, 8.842, 18.243], [1.319, 0.891, 17.395], [5.942, 6.967, 20.041]]}, "run_times": ["melt and quench of 2 cells with the learned potential PET-MAD, 64 runs (167 atoms): 2,707 to 6,148 s each on 4 vCPUs (AMD EPYC, Intel Xeon).", "r²SCAN relaxation in VASP, 127 runs (167 atoms): 1,610 to 22,745 s each on 16 vCPUs (AMD EPYC, Intel Xeon).", "HSE06 single point in VASP, 4 runs (167 atoms): 1,684 to 2,945 s each on 16 vCPUs (AMD EPYC, Intel Xeon).", "r²SCAN relaxation in VASP, with no result as it passed its time limit: 24,004 s on 16 vCPUs (Intel Xeon)."]}